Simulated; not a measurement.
{"formula": "C14H10O2N2Br2", "space_group": "P-1", "property": "spin–orbit splittings at the band edges", "method": {"name": "r²SCAN with spin–orbit coupling", "program": "dft", "known_error": "In our tests on 11 semiconductors with no atom heavier than tellurium, r²SCAN's split-off energies were typically 5% under the measured ones (in Carrier and Wei, arXiv:cond-mat/0403409), while its gaps are usually too narrow, and its spin splittings have had only one test against measurement (Sakano et al., arXiv:1205.3005)."}, "notes": ["The bands, and so the gap, were made self-consistent with spin–orbit coupling, with no atom moved.", "The crystal has an inversion, which with time reversal keeps every level twofold, so no band's spins are split.", "Coordinates of k are in the reciprocal axes of the conventional cell."], "caution": "The crystal's structure or ground state is in some doubt; see the notes after the results.", "values": {"r²SCAN_gap_without_the_coupling_eV": 1.91, "r²SCAN_gap_with_the_coupling_eV": 1.91, "valence_top_at": "near k = (0.46, 0.5, 0.5)", "conduction_bottom_at": "zone-boundary point k = (0, 0, 0.5)", "valence_spin_splitting_meV": 0, "valence_spin_splitting_coefficient_α_eV_Å": 0, "conduction_spin_splitting_meV": 0, "conduction_spin_splitting_coefficient_α_eV_Å": 0}, "structure": {"cell": {"a": 6.348, "b": 7.099, "c": 7.728, "alpha": 81.25, "beta": 80.41, "gamma": 72.26}, "sites": [["C", "2i", 0.0191, 0.1827, 0.1285], ["C", "2i", 0.0925, 0.0893, 0.2947], ["C", "2i", 0.108, 0.6466, 0.2029], ["C", "2i", 0.1153, 0.2955, 0.8239], ["C", "2i", 0.1796, 0.2124, 0.9867], ["C", "2i", 0.208, 0.7621, 0.8986], ["C", "2i", 0.2677, 0.6756, 0.0646], ["H", "2i", 0.157, 0.5812, 0.3314], ["H", "2i", 0.2699, 0.0497, 0.3075], ["H", "2i", 0.2916, 0.8607, 0.6641], ["H", "2i", 0.353, 0.1666, 0.0087], ["H", "2i", 0.4409, 0.6321, 0.0856], ["O", "2i", 0.3674, 0.7928, 0.7699], ["N", "2i", 0.0479, 0.9515, 0.5736], ["Br", "2i", 0.3329, 0.3279, 0.6288]], "relaxed_in": "r²SCAN+rVV10", "starting_structure": "a measured one from the Crystallography Open Database"}, "ground_state": {"method": "r²SCAN+rVV10", "program": "dft", "energy_above_hull_meV_per_atom": 337, "magnetic_order": "none"}, "notes_on_the_results": {"notes": ["Without the coupling, neither edge is a threefold level that lies clear of the other bands, so no split-off energy is given.", "The remaining notes are on the crystal's structure and ground state.", "Its volume ends 7% smaller than in the measured structure from which it began. The calculation leaves out thermal and zero-point expansion.", "In our tests on crystals of molecules, so narrow a gap in r²SCAN+rVV10 was typically 25 to 40% narrower than HSE06's, which may itself be too narrow."]}, "run_times": {"this_property": ["r²SCAN single point, 2 runs (30 atoms): 6 s (36 k-points) and 9 s (140 k-points) on 16 vCPUs (AMD EPYC).", "r²SCAN single point with band energies, 4 runs (30 atoms, 36 k-points): from 6 s (bands at 30 k-points) to 9 s (bands at 129 k-points) on 16 vCPUs (AMD EPYC), summing to 29 s.", "r²SCAN+SOC single point with band energies (30 atoms, 36 k-points, with a search for the band edges over many further k-points): 11 s on 16 vCPUs (AMD EPYC).", "Together these used 15 vCPU-minutes."]}}